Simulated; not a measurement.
{"formula": "CrNbSe5", "space_group": "P2_1/m", "property": "electric field gradients and quadrupole couplings", "method": {"name": "r²SCAN+rVV10", "program": "dft", "known_error": "In our tests on 74 crystals, none a known magnet or with a U, 83 quadrupole couplings lay typically 10% from the measured ones, but small ones can be far off, and in four salts with nearly degenerate d orbitals Fe's Mössbauer splittings were mostly 1.6 to 3 times too large."}, "notes": ["The gradients are for atoms at rest. Vzz is the tensor's principal value of largest size. A coupling is the size of eQVzz/h, for the isotope's tabulated quadrupole moment Q (Stone, IAEA, INDC(NDS)-0833, 2021). A site's number counts its element's sites in the structure's order.", "The gradients are those of the magnetic state, whose order, uneven filling of the orbitals or slight distortion can give a site a gradient or an asymmetry that the structure's symmetry forbids. Where it makes a site's atoms differ, the largest is given. An NQR line leaves out the hyperfine field of that order, which would split it.", "The remaining notes are on the crystal's structure and ground state.", "Without a U, r²SCAN+rVV10 can turn an insulating sulfide or selenide with moments into a metal, as r²SCAN did GaV₄S₈ in our tests, though most such metals had no gap in HSE06 either.", "r²SCAN+rVV10 can give a metal moments that are too large, or that the real one lacks, and can choose the wrong order."], "caution": "Some of these results are doubtful; see the notes after them.", "values": {"sites": {"Cr": {"Vzz_1e21_V_per_m2": 1.82, "asymmetry": 0.02, "isotope": "53Cr", "quadrupole_coupling_size_MHz": 6.59, "highest_NQR_line_MHz": 3.29}, "Nb": {"Vzz_1e21_V_per_m2": 2.5, "asymmetry": 0.1, "Vzz_axis": "along b", "isotope": "93Nb", "quadrupole_coupling_size_MHz": 19.4, "highest_NQR_line_MHz": 3.22}, "Se1": {"Vzz_1e21_V_per_m2": -6.61, "asymmetry": 0.5}, "Se2": {"Vzz_1e21_V_per_m2": -3.67, "asymmetry": 0.89}, "Se3": {"Vzz_1e21_V_per_m2": 33.8, "asymmetry": 0.11}, "Se4": {"Vzz_1e21_V_per_m2": 38.4, "asymmetry": 0.05}, "Se5": {"Vzz_1e21_V_per_m2": 9.99, "asymmetry": 0.53}}}, "structure": {"cell": {"a": 9.153, "b": 3.539, "c": 10.469, "beta": 116.8}, "sites": [["Cr", "2e", 0.0736, 0.25, 0.3949], ["Nb", "2e", 0.7645, 0.25, 0.8619], ["Se", "2e", 0.019, 0.25, 0.1347], ["Se", "2e", 0.1393, 0.25, 0.6513], ["Se", "2e", 0.3356, 0.25, 0.0041], ["Se", "2e", 0.4757, 0.25, 0.2579], ["Se", "2e", 0.7201, 0.25, 0.5856]], "relaxed_in": "r²SCAN+rVV10", "starting_structure": "a calculated one from the Materials Project"}, "ground_state": {"method": "r²SCAN+rVV10", "program": "dft", "energy_above_hull_meV_per_atom": 0, "magnetic_order": "ferromagnetic", "kind_of_order_is_decided_in_this_method": false}, "notes_on_the_results": {"notes": ["By Löwdin's projections, Nb's d orbitals hold 4.03 electrons, and dxy + dx²−y² − (dxz + dyz)/2 − dz² is +0.05, with z along the axis of Vzz. These counts move charge from anions to cations, so they compare only between sites with like neighbours, and to about 0.03 electron. A positive imbalance makes Vzz more positive, but uneven p orbitals, which aren't counted, often outweigh it.", "At Cr, Se1, Se2, Se3, Se4 and Se5, a coarser mesh of k-points may change the gradient by up to a quarter, or by 0.04 × 10²¹ V/m² where it is small.", "Where the asymmetry is near 1, Vzz's sign and axis say little.", "The remaining notes are on the crystal's structure and ground state.", "The magnetic order is undecided, since the lowest states are too close to rank with confidence."]}, "run_times": {"this_property": ["r²SCAN+rVV10 single point with electric field gradients, 2 runs (14 atoms, spin-polarised): 57 s (280 k-points) and 1.7 min (600 k-points) on 16 vCPUs (AMD EPYC).", "r²SCAN+rVV10 single point (14 atoms, 384 k-points, spin-polarised): 82 s on 16 vCPUs (AMD EPYC).", "Together these used 64 vCPU-minutes."]}}